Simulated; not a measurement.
{"formula": "Y5ZrSb6", "space_group": "C2/m", "property": "plasma frequency and Fermi velocity", "method": {"name": "r²SCAN+rVV10", "program": "The DFT code and BoltzTraP2 26.3.1", "known_error": "In our tests on 28 metals, its plasma frequencies missed the measured ones by 13% in the median and were mostly too high, most of all in the magnets Fe and FeSn, at 1.7 and 2.6 times the measured."}, "notes": ["BoltzTraP2 interpolated the bands from 464 irreducible k-points. The sums over the Fermi surface are at 300 K, without spin–orbit coupling. The plasma frequency is Drude's, unscreened. All electrons are taken to have one mean free path λ, which isn't calculated. Correlations that make electrons heavier are left out."], "values": {"plasma_frequency_eV": 2.98, "rms_fermi_velocity_1e5_m_per_s": 6.59, "resistivity_times_mean_free_path_1e-16_ohm_m2": 37.2, "lowest_plasma_frequency_eV": 2.9, "highest_plasma_frequency_eV": 3.08, "resistivity_times_mean_free_path_along_best_axis_1e-16_ohm_m2": 34.5, "resistivity_times_mean_free_path_along_worst_axis_1e-16_ohm_m2": 39.1}, "structure": {"cell": {"a": 7.48, "b": 12.967, "c": 7.485, "beta": 109.48}, "sites": [["Y", "2a", 0, 0, 0], ["Y", "4g", 0, 0.3297, 0], ["Y", "4h", 0, 0.1655, 0.5], ["Zr", "2d", 0, 0.5, 0.5], ["Sb", "4i", 0.2585, 0, 0.7471], ["Sb", "8j", 0.2432, 0.3376, 0.7435]], "relaxed_in": "r²SCAN+rVV10", "starting_structure": "a calculated one from the Alexandria database"}, "ground_state": {"method": "r²SCAN+rVV10", "program": "dft", "energy_above_hull_meV_per_atom": 22, "magnetic_order": "none"}, "notes_on_the_results": {"notes": ["The plasma frequency is 3.08 eV at 4° from the normal to the bc plane, 2.95 at 4° from c and 2.90 along b, with a root mean square of 2.98. On their own k-mesh, these sums have 0.22 states per eV and atom at the Fermi level.", "The resistivity times λ is 34.5 × 10⁻¹⁶ Ω m² normal to the bc plane, 38.2 along c and 39.1 along b, with a harmonic mean of 37.2."]}, "run_times": {"this_property": ["r²SCAN+rVV10 single point with band energies, 5 runs (12 atoms, 135 k-points): from 13 s (bands at 77 k-points) to 29 s (bands at 320 k-points) on 16 vCPUs (AMD EPYC), summing to 2.0 min.", "BoltzTraP2, band interpolation and Boltzmann transport, 3 runs (12 atoms, 6 bands): from 3 s (464 irreducible k-points) to 5 s (183 irreducible k-points) on 4 vCPUs (Intel Xeon), summing to 12 s.", "Together these used 34 vCPU-minutes."]}}